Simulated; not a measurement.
{"formula": "Sc2TaWC4", "space_group": "P2/m", "property": "plasma frequency and Fermi velocity", "method": {"name": "r²SCAN", "program": "The DFT code and BoltzTraP2 26.3.1", "known_error": "In our tests on 28 metals, its plasma frequencies missed the measured ones by 13% in the median and were mostly too high, most of all in the magnets Fe and FeSn, at 1.7 and 2.6 times the measured."}, "notes": ["BoltzTraP2 interpolated the bands from 612 irreducible k-points. The sums over the Fermi surface are at 300 K, without spin–orbit coupling. The plasma frequency is Drude's, unscreened. All electrons are taken to have one mean free path λ, which isn't calculated. Correlations that make electrons heavier are left out."], "values": {"plasma_frequency_eV": 4.88, "rms_fermi_velocity_1e5_m_per_s": 6.64, "resistivity_times_mean_free_path_1e-16_ohm_m2": 14.0, "lowest_plasma_frequency_eV": 4.61, "highest_plasma_frequency_eV": 5.05, "resistivity_times_mean_free_path_along_best_axis_1e-16_ohm_m2": 13.4, "resistivity_times_mean_free_path_along_worst_axis_1e-16_ohm_m2": 15.3}, "structure": {"cell": {"a": 5.468, "b": 3.155, "c": 5.58, "beta": 109}, "sites": [["Sc", "1a", 0, 0, 0], ["Sc", "1e", 0.5, 0.5, 0], ["Ta", "1f", 0, 0.5, 0.5], ["W", "1g", 0.5, 0, 0.5], ["C", "2m", 0.248, 0, 0.7326], ["C", "2n", 0.2598, 0.5, 0.2682]], "relaxed_in": "r²SCAN", "starting_structure": "a calculated one from the Alexandria database"}, "ground_state": {"method": "r²SCAN", "program": "dft", "energy_above_hull_meV_per_atom": 0, "magnetic_order": "none"}, "notes_on_the_results": {"notes": ["The plasma frequency is 5.05 eV at 10° from [10−1], 4.97 along b and 4.61 at 9° from [101], with a root mean square of 4.88. On their own k-mesh, these sums have 0.24 states per eV and atom at the Fermi level.", "The resistivity times λ is 15.3 × 10⁻¹⁶ Ω m² at 13° from [101] and 13.4 across that direction, with a harmonic mean of 14.0."]}, "run_times": {"this_property": ["r²SCAN single point with band energies, 3 runs (8 atoms, 480 k-points): from 7 s (bands at 241 k-points) to 9 s (bands at 320 k-points) on 16 vCPUs (AMD EPYC), summing to 25 s.", "BoltzTraP2, band interpolation and Boltzmann transport, 2 runs (8 atoms, 5 bands): 4 s (241 irreducible k-points) and 4 s (612 irreducible k-points) on 4 vCPUs (AMD EPYC).", "Together these used 7.2 vCPU-minutes."]}}